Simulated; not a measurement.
{"formula": "CaZnSi3O8", "space_group": "P-1", "property": "effective masses", "method": {"name": "r²SCAN without spin–orbit coupling or phonons, as the bare bands' conductivity masses, averaged over each edge's carriers at 300 K", "program": "The DFT code and BoltzTraP2 26.3.1", "known_error": "We have no test on bands as narrow as its holes', whose masses depend strongly on the functional, and whose real carriers often hop as small polarons, while in our tests the electrons' masses of 12 semiconductors were 8% off HSE06's."}, "notes": ["A carrier's mass is the harmonic mean over directions.", "The distance to the next band is the least at one k-point, among the states within 0.1 eV of the edge.", "Values are capped at 50 mₑ. A heavier mass is only rough, and the interpolation's noise can make it far too light.", "Coordinates of k are in the reciprocal axes of the conventional cell.", "The remaining notes are on the crystal's structure and ground state.", "The gap in r²SCAN is typically 20 to 30% too narrow, by our tests."], "values": {"electron_mass_mₑ": 0.5, "electron_masses_by_direction_mₑ": {"at 9° from c": 0.47, "at 14° from the normal to the bc plane": 0.51, "at 26° from [11−1]": 0.52}, "electron_density_of_states_mass_mₑ": 0.5, "effective_density_of_conduction_states_at_300_K_per_cm3": 8.8e+18, "conduction_bottom_at": "Γ", "distance_to_the_next_conduction_band_eV": 2.28, "hole_mass_mₑ": 6.6, "hole_masses_by_direction_mₑ": {"at 3° from [1−10]": 3.0, "at 12° from [110]": 9.8, "at 6° from the normal to the ab plane": "over 50"}, "hole_density_of_states_mass_mₑ": 9.0, "effective_density_of_valence_states_at_300_K_per_cm3": 6.7e+20, "valence_top_at": "zone-boundary point k = (0, 0, 0.5)", "distance_to_the_next_valence_band_eV": 0.07}, "structure": {"cell": {"a": 7.214, "b": 8.117, "c": 7.963, "alpha": 53.88, "beta": 73.66, "gamma": 63.74}, "sites": [["Ca", "2i", 0.1484, 0.2241, 0.0454], ["Zn", "2i", 0.2057, 0.6754, 0.6367], ["Si", "2i", 0.2483, 0.3336, 0.3399], ["Si", "2i", 0.3084, 0.9181, 0.7771], ["Si", "2i", 0.3687, 0.7246, 0.2213], ["O", "2i", 0.0492, 0.4038, 0.2271], ["O", "2i", 0.175, 0.791, 0.8045], ["O", "2i", 0.2315, 0.1714, 0.589], ["O", "2i", 0.2656, 0.8446, 0.3468], ["O", "2i", 0.2738, 0.5418, 0.2985], ["O", "2i", 0.2826, 0.9293, 0.9825], ["O", "2i", 0.3845, 0.3696, 0.7913], ["O", "2i", 0.4448, 0.2026, 0.2489]], "relaxed_in": "r²SCAN", "starting_structure": "a measured one from the Crystallography Open Database"}, "ground_state": {"method": "r²SCAN", "program": "dft", "energy_above_hull_meV_per_atom": 4, "magnetic_order": "none"}, "notes_on_the_results": {"notes": ["The valence band comes within 0.02 eV of its top at Γ too.", "Holes, whose edge lies at the zone-boundary point k = (0, 0, 0.5): 2.99 mₑ at 3° from [1−10], 9.82 at 12° from [110] and 55 at 6° from the normal to the ab plane, with a harmonic mean of 6.60. Their band comes within 0.02 eV of that edge at Γ, where the gap counts as direct. Their density-of-states mass, with all bands and valleys, is 8.95 mₑ. At the edge's own wavevector, the next band lies 0.09 eV lower. Among the states within 0.1 eV of the edge, that vertical distance falls to about 0.07 eV.", "The remaining notes are on the crystal's structure and ground state.", "The crystal's relaxation began in space group P-1 with 52 atoms in the primitive cell, and ended within 0.03 Å of a smaller cell in that group."]}, "run_times": {"this_property": ["r²SCAN single point with band energies, 6 runs (26 atoms, 36 k-points): from 8 s (bands at 1 k-point) to 29 s (bands at 320 k-points) on 16 vCPUs (AMD EPYC), summing to 2.2 min.", "BoltzTraP2, band interpolation and Boltzmann transport (26 atoms, 5 bands, 577 irreducible k-points): 7 s on 4 vCPUs (Intel Xeon).", "Together these used 35 vCPU-minutes."]}}